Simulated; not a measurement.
{"formula": "LaSc2", "space_group": "R-3m", "property": "orbital make-up of the electronic states", "method": {"name": "r²SCAN, with Löwdin's projections of the states", "program": "our DFT code", "known_error": "In our tests on 61 crystals, our DFT code and VASP agreed within 0.05 eV on a centre and 1 point on a share nine times in ten, but another choice of orbitals often changes a share by 10 to 60% of itself, and typically moves a centre by 0.1 eV, or by 0.3 for an early metal's d and 0.7 for a metal's p."}, "notes": ["Our DFT code projects the states on free atoms' orbitals, made orthogonal by Löwdin's method, and our own script averages over energy, so counts and shares are approximate.", "A shell's centre is the mean energy of the middle 80% of its filled states, over all its element's atoms, and its marks are the means around their 10% and 90% points. Its count includes its share of the bonds, so a formally empty shell has one too.", "Energies are from the Fermi level, and states are counted down to −12 eV, or −17 for La 5d and Sc 3d. A shell may have gaps between its marks, so its centre is a mean and needn't be a level. Weight in a distant band can pull a mark far out, and the centre too.", "Densities of states are of both spins, and are converged to about 5%, except beside narrow peaks and in dips. Those at the Fermi level are averaged over about 0.1 eV, so beside a steep edge they take in its tail.", "The rest of the states lies in shells that aren't named, such as most elements' outer s, or in no orbital, as between the atoms. Most metals' empty p shells aren't projected on, so their neighbours' counts and shares take in part of that weight.", "The d shells of La and Sc are wide enough to take in part of the neighbours' states, so their weight in the filled states and at the Fermi level can be too high.", "The f shell of La is empty in the free atom, so its count is mixed in from other states, and its weight in the filled states and at the Fermi level depends much on the projection."], "values": {"filled_shells": {"La 5d": {"electrons_per_atom": 2.7, "centre_eV": -1.13, "lower_mark_eV": -2.2, "upper_mark_eV": -0.3}, "La 4f": {"electrons_per_atom": 0.1, "centre_eV": -0.57, "lower_mark_eV": -1.5, "upper_mark_eV": -0.1}, "Sc 3d": {"electrons_per_atom": 1.7, "centre_eV": -0.71, "lower_mark_eV": -1.9, "upper_mark_eV": -0.1}}, "states_at_the_fermi_level_per_eV_per_atom": 1.3, "mean_states_per_eV_per_atom_in_ranges_from_the_fermi_level": {"−1.5 to 0 eV": 1.29, "−0.3 to 0 eV": 1.45, "0 to 0.3 eV": 1.39, "0 to 1.5 eV": 1.54}, "shares_at_the_fermi_level_percent": {"Sc 3d": 62, "La 5d": 24, "La 4f": 4, "the rest": 11}, "states_at_the_fermi_level_per_eV_per_atom_of_its_element": {"La 5d": 0.92, "La 4f": 0.15, "Sc 3d": 1.2}}, "structure": {"cell": {"a": 3.454, "c": 24.544}, "sites": [["La", "3a", 0, 0, 0], ["Sc", "6c", 0, 0, 0.2177]], "relaxed_in": "r²SCAN", "starting_structure": "a calculated one from the Open Quantum Materials Database"}, "ground_state": {"method": "r²SCAN", "program": "our DFT code", "energy_above_hull_meV_per_atom": 80, "magnetic_order": "none"}, "notes_on_the_results": {"notes": ["Within 1.5 eV of the Fermi level the density of states, per eV and atom and averaged over about 0.1 eV, is highest (2.22) at +1.35 eV. Within 1.5 eV of the Fermi level it is lowest (0.72) at −1.30 eV."]}, "run_times": {"this_property": ["Our DFT code, r²SCAN single point with density of states (3 atoms, 12×12×12 k-mesh, 22×22×22 k-mesh for the density of states): 14 s on 16 vCPUs (AMD EPYC)."]}}